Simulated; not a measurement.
{"formula": "Bi3InS6", "space_group": "Cmc2_1", "property": "Pockels effect", "method": {"name": "r²SCAN perturbation theory for χ⁽²⁾, the Raman tensors and the Born charges, and r²SCAN+rVV10 finite displacements for the vibrations at Γ, in a clamped cell at 0 K and at low optical frequency", "program": "The DFT code, with our own scripts for combining those by Veithen, Gonze and Ghosez's formula", "known_error": "In our tests on ten bulk crystals with gaps over 1.5 eV in r²SCAN, a main entry was typically 16% from the measured one and 0.6 to 1.3 times it, but three or four times off against films of AlN and GaN, and other entries were rougher."}, "notes": ["r is in Voigt's notation, with x, y and z along a, b and c. Symmetry gives the entries that aren't listed, and all change sign in the inverted crystal.", "Each largest value is over all polarisations of the light and directions of the field. The field's sense, which isn't given, is the one that makes r positive, and its parts' signs follow that.", "A field E changes the refractive index n by −n³rE/2.", "If spin–orbit coupling, which this response leaves out, makes the real gap narrower than r²SCAN's is without it, the electrons' response is probably larger.", "Where a cation has a lone pair, as Pb, Bi and Sn can, r²SCAN can greatly overstate the polar distortion, as it did in PbTiO₃ and Sn₂P₂S₆.", "The tests that give the known error had no compound of Bi.", "The remaining notes are on the crystal's structure and ground state.", "Without spin–orbit coupling, the gap in r²SCAN+rVV10 of a compound of Pb, Bi or Po can be far wider than the real one, as it is in PbTe and Bi₂Te₃.", "With spin–orbit coupling a gap in r²SCAN+rVV10 is usually too narrow, so it needn't be nearer the real one than the gap without."], "structure": {"cell": {"a": 11.064, "b": 13.673, "c": 6.662}, "sites": [["Bi", "4a", 0, 0.0997, 0], ["Bi", "8b", 0.1879, 0.3968, 0.0693], ["In", "4a", 0, 0.3024, 0.6058], ["S", "4a", 0, 0.2775, 0.2459], ["S", "4a", 0, 0.4632, 0.7747], ["S", "8b", 0.1617, 0.03, 0.2828], ["S", "8b", 0.1707, 0.2299, 0.7981]], "relaxed_in": "r²SCAN+rVV10", "starting_structure": "a calculated one from the Alexandria database"}, "values": {"largest_r_pm_per_V": 13.4, "largest_n3r_pm_per_V": 496, "largest_n3r_over_the_permittivity_along_the_field_pm_per_V": 6.31, "of_the_largest_r": {"light_polarised": "at θ = 42° from z and φ = 90° from x", "field": "at θ = 79° from z and φ = −90° from x", "electrons_part_pm_per_V": 0.62, "ions_part_pm_per_V": 12.8, "clamped_permittivity_along_the_field": 83.6, "vibrations_that_give_most": [{"frequency_cm-1": 28, "part_pm_per_V": 11.6, "kinetic_energy": "90% on Bi"}]}, "of_the_largest_n3r_over_the_permittivity": {"light_polarised": "at θ = 29° from z and φ = 90° from x", "field": "at θ = 42° from z and φ = −90° from x", "refractive_index": 3.346, "r_pm_per_V": 11.5, "electrons_part_pm_per_V": 1.1, "ions_part_pm_per_V": 10.4, "clamped_permittivity_along_the_field": 68.6, "vibrations_that_give_most": [{"frequency_cm-1": 28, "part_pm_per_V": 6.72, "kinetic_energy": "90% on Bi"}, {"frequency_cm-1": 35, "part_pm_per_V": 2.58, "kinetic_energy": "92% on Bi"}]}, "r_pm_per_V": {"r42": -13.2, "r51": -9.04, "r33": 8.7, "r13": -7.75, "r23": -4.9}, "electrons_parts_pm_per_V": {"r42": -0.51, "r51": -0.65, "r33": 1.6, "r13": -0.65, "r23": -0.53}, "ions_parts_pm_per_V": {"r42": -12.7, "r51": -8.39, "r33": 7.1, "r13": -7.1, "r23": -4.38}, "refractive_indices_for_light_polarised": {"along a": 3.383, "along b": 3.294, "along c": 3.363}}, "ground_state": {"method": "r²SCAN+rVV10", "program": "dft", "energy_above_hull_meV_per_atom": 61, "magnetic_order": "none"}, "notes_on_the_results": {"notes": ["The electrons' response keeps r²SCAN's own gap, which is about 1.8 eV on its k-mesh, though a mesh can miss the band edges. The cell is clamped, as above its acoustic resonances, so the part that a piezoelectric strain adds is left out.", "An assumed error of 0.06 eV/Å² in the force constants could change the largest r by about 1.71 pm/V.", "The product n³r is largest for about the same light and field as r.", "An assumed error of 0.06 eV/Å² in the force constants could change the r in the largest n³r over the permittivity by about 1.23 pm/V."]}, "run_times": {"this_property": ["r²SCAN DFPT Raman tensors and χ⁽²⁾ with their ground state (20 atoms, 36 k-points, 150-point k-mesh for the density and further k-points of its own for the field's response): 16 min on 16 vCPUs (Intel Xeon).", "r²SCAN+rVV10 finite-difference Γ-point phonons with their ground state (20 atoms, 32 k-points): 3.7 min on 16 vCPUs (Intel Xeon).", "r²SCAN DFPT permittivity and Born charges with their ground state (20 atoms, 32 k-points, further k-points of its own for the field's response): 59 s on 16 vCPUs (AMD EPYC).", "Together these used 5.6 vCPU-hours."]}}